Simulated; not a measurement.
{"formula": "Mg2HfTiRh4", "space_group": "P4/mmm", "property": "optical response and colour of a metal", "method": {"name": "r²SCAN", "program": "dft", "known_error": "In our tests on 21 metals, its reflectance near 633 nm missed the measured one by 4 percentage points in the median, but by 19 to 28 in copper, TiN and AuAl₂, and in an earlier test by 38 in VN."}, "notes": ["The spectrum is that of independent particles, without local fields or spin–orbit coupling. The free electrons' damping isn't calculated, but taken as 0.1 eV. The transitions between bands are smeared by 0.1 eV, and their lifetimes, which would smooth peaks and dips, are left out.", "A reflectance is a flat surface's at normal incidence, and the colour is that of its mirror reflection in daylight. They and ε are means over polarisations. The film is free-standing and has that mean ε, and the sunlight is AM1.5G. The sphere is far smaller than the wavelength, and a value for a range is a mean over photon energy. The dip is the lowest clear local minimum from 390 to 750 nm, and its place is only rough.", "The lowest plasmon is taken as the first energy at which ε₁ rises through zero with an ε₂ under 2, or under 5 if that zero is sharp. The strongest peak of energy loss can lie far higher. Over 8 eV ε₁ often grazes zero, so the plasmon can be many eV wide, and another zero could have counted. Its energy hasn't been tested against measurement."], "structure": {"cell": {"a": 4.407, "c": 6.246}, "sites": [["Mg", "1a", 0, 0, 0], ["Mg", "1d", 0.5, 0.5, 0.5], ["Hf", "1b", 0, 0, 0.5], ["Ti", "1c", 0.5, 0.5, 0], ["Rh", "4i", 0, 0.5, 0.2424]], "relaxed_in": "r²SCAN", "starting_structure": "a calculated one from the Open Quantum Materials Database"}, "values": {"unscreened_plasma_energy_of_free_electrons_eV": 2.57, "least_unscreened_plasma_energy_over_polarisations_eV": 2.52, "polarisation_of_plasmon_and_onset": "none, as they are those of the mean ε", "lowest_plasmon_eV": 13.15, "interband_onset_eV": null, "reflectance_percent": {"450 nm": 49, "550 nm": 36, "633 nm": 50, "650 nm": 54}, "permittivity_at_633_nm": {"ε1": -2.9, "ε2": 11}, "dip_in_reflectance": {"wavelength_nm": 570, "reflectance_percent": 33}, "interband_ε2": {"0.5 eV": 90, "0.75 eV": 72, "1 eV": 55, "1.25 eV": 35, "1.5 eV": 25, "2 eV": 10, "3 eV": 15, "5 eV": 12}, "plasmonic_quality_−ε1/ε2_at_633_nm": 0.25, "colour_CIELAB": {"L*": 70, "a*": 7, "b*": -9, "C*": 11}, "sunlight_absorbed_by_an_opaque_piece_percent": 42, "daylight_through_a_10_nm_film_percent": 37, "width_of_hyperbolic_range_eV": 0.0, "absorption_of_a_small_sphere_in_water_um2_per_um3": {"400 to 700 nm": 15, "700 to 1350 nm": 5.0}, "mean_interband_ε2_from_800_to_2500_nm": 53}, "ground_state": {"method": "r²SCAN", "program": "dft", "energy_above_hull_meV_per_atom": 11, "magnetic_order": "none"}, "notes_on_the_results": {"notes": ["The free electrons' plasma energy is 2.57 eV (2.5 across c and 2.7 along c). The mean ε₁ first rises through zero at 0.27 eV, but with an ε₂ of 127 that is too damped to count as a plasmon. The lowest zero that is sharp, or has little loss, is the plasmon at 13.15 eV.", "Up to 8 eV, the mean ε₂ of the transitions between bands has local peaks of 18 at 2.6 eV and 18 at 3.6 eV. It is already over 1 at 0.3 eV, the lowest energy that is looked at, so no onset is given. A clear window, in which it stays under 1 just above the plasmon, is looked for only where the plasmon lies under 5 eV.", "Between 0.5 and 5 eV, a small sphere of it in water absorbs with its most prominent peak at 2.04 eV, where its cross-section for each volume is 21 μm² per μm³ and ε is −0.96 + 9.3i for the polarisation that absorbs most. By 5 eV that cross-section has risen further, to 46. The sphere's plasmon needs ε₁ near −3.5 and a small ε₂.", "From 4.05 eV to 4.29 eV, ε₁ is negative for one polarisation and positive for another, and that is the widest of several such stretches. But to count as hyperbolic it has to be larger in size than ε₂ in both, and no such range is 0.05 eV wide. Within that stretch it comes nearest at 4.16 eV, where ε is 0.76 + 13i across c and −0.95 + 11i along c."]}, "run_times": {"this_property": ["r²SCAN single point with independent-particle optics (8 atoms, 490 k-points, 245-point k-mesh for the optics, 133 bands, k·p interpolation between the k-points): 56 s on 4 vCPUs (AMD EPYC)."]}}